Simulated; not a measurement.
{"formula": "HfTi6In5", "space_group": "Immm", "property": "a calculation that gave no result", "of": {"calculation": "magnetocrystalline anisotropy", "settings": {"functional": "r2SCAN", "self-consistent": false}}, "method": {"name": "magnetocrystalline anisotropy, for the crystal as relaxed in r²SCAN", "program": "dft"}, "notes": ["The remaining notes are on the crystal's structure and ground state.", "r²SCAN can give a metal moments that are too large, or that the real one lacks, and can choose the wrong order."], "caution": "The crystal's structure or ground state is in some doubt; see the notes after the results.", "structure": {"cell": {"a": 4.226, "b": 8.6, "c": 12.84}, "sites": [["Hf", "2a", 0, 0, 0], ["Ti", "4h", 0, 0.2526, 0.5], ["Ti", "8l", 0, 0.2493, 0.1669], ["In", "2d", 0.5, 0, 0.5], ["In", "4i", 0, 0, 0.332], ["In", "4j", 0.5, 0, 0.1641]], "relaxed_in": "r²SCAN", "starting_structure": "a calculated one from the Alexandria database"}, "ground_state": {"method": "r²SCAN", "program": "dft", "energy_above_hull_meV_per_atom": 35, "magnetic_order": "antiferromagnetic", "kind_of_order_is_decided_in_this_method": false}, "notes_on_the_results": {"notes": ["The anisotropy is not settled, since the spins' response to spin–orbit coupling comes out unstable. An unstable response may be the method's fault, or the calculated collinear order may be no minimum.", "The remaining notes are on the crystal's structure and ground state.", "The magnetic order is undecided, since the lowest states are too close to rank with confidence.", "In its magnetic order, a distortion shifts atoms by up to 0.02 Å, which is averaged out in the structure that is given."]}, "run_times": {"this_calculation": ["r²SCAN single point with force-theorem magnetic anisotropy, stopped by an error, 3 runs (12 atoms, 144 k-points, spin-polarised): 2.3 to 3.8 min each on 16 vCPUs (AMD EPYC), summing to 8.5 min."]}}